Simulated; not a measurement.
{"formula": "MgMnInCl5", "space_group": "C2/c", "property": "relaxed structure and formation energy", "method": {"name": "r²SCAN+U+rVV10 (U = 1.7 eV on Mn)", "program": "dft", "known_error": "On oxides and halides with a U in our tests, it missed measured formation enthalpies by 0.03 eV per atom and volumes by 2% on average. Its competing phases and elements may have used any of our builds. Put on one zero, their energies agreed within 0.13 meV per atom in nine of ten, but about one magnetic run in fifty ended in another state."}, "notes": ["A learned potential took the relaxation's first steps, and DFT finished it. No distortion of lower symmetry was looked for, except any that an order of spins or orbitals brings, so the crystal may be unstable against one.", "The hull is built from a list of measured and predicted phases of these elements, in the same method. Most of those were relaxed by a learned potential and then loosely by DFT, which in a few left the potential's cell as it was.", "The energies of the metals with a U, and of O₂, F₂ and Cl₂, each have a shift that is fitted to measured formation enthalpies.", "A label such as Cl1 counts that element's sites, in the structure's order.", "The formation energy is relative to hcp Mg, Mn's fitted energy, fcc In and Cl₂'s fitted energy.", "Our list of phases has no other structure of this formula, so none was compared.", "Its gap is called direct or indirect in the zone of the magnetic cell, which is twice as large as the crystal's primitive cell and folds its bands.", "In our tests on five chlorides and bromides, the gap in r²SCAN with a U was up to 1.5 eV too narrow.", "r²SCAN+U+rVV10 can choose the wrong magnetic order, or give one to a crystal that really has none."], "structure": {"cell": {"a": 8.499, "b": 11.422, "c": 9.144, "beta": 110.34}, "sites": [["Mg", "4a", 0, 0, 0], ["Mn", "4e", 0, 0.3201, 0.25], ["In", "4e", 0, 0.6654, 0.25], ["Cl", "4e", 0, 0.9274, 0.25], ["Cl", "8f", 0.1158, 0.1993, 0.1023], ["Cl", "8f", 0.2002, 0.4283, 0.452]], "relaxed_in": "r²SCAN+U+rVV10 (U = 1.7 eV on Mn)", "before_relaxation": {"source": "a calculated one from the Alexandria database", "space_group": "C2/c", "cell": {"a": 8.799, "b": 11.699, "c": 9.387, "beta": 112.87}, "sites": [["Mg", "4a", 0, 0, 0], ["Mn", "4e", 0, 0.3144, 0.25], ["In", "4e", 0, 0.67, 0.25], ["Cl", "4e", 0, 0.9328, 0.25], ["Cl", "8f", 0.1067, 0.2001, 0.1022], ["Cl", "8f", 0.1981, 0.4339, 0.4315]]}}, "values": {"formation_energy_eV_per_atom": -1.603, "energy_above_hull_meV_per_atom": 63, "band_gap_eV": 3.64, "gap_is_direct": false, "least_direct_gap_eV": 3.67, "density_g_per_cm3": 2.96, "volume_Å3_per_atom": 26.01, "magnetic_order": "antiferromagnetic", "kind_of_order_is_decided_in_this_method": true, "net_moment_μB_per_formula_unit": 0.0, "dimensions_of_bonding": 3, "is_polar": false, "nearest_neighbours_Å": {"Mn–Cl": 2.37, "Mg–Cl": 2.43, "In–Cl": 2.99}, "neighbours": {"Mg": "6 Cl (2 at 2.43, 2 at 2.53 and 2 at 2.56 Å) [MgCl₆ octahedron, angles 85 to 95°]", "Mn": "4 Cl (2 at 2.37 and 2 at 2.38 Å) [MnCl₄ tetrahedron, angles 101 to 117°]", "In": "7 Cl at 2.99 to 3.40 Å [2 more Cl at 3.83 Å]", "Cl1": "2 Mg at 2.43 Å (140° apart) and 1 In at 2.99 Å", "Cl2": "1 Mn at 2.37 Å, 1 Mg at 2.53 Å and 2 In at 3.09 and 3.40 Å", "Cl3": "1 Mn at 2.38 Å, 1 Mg at 2.56 Å and 1 In at 3.38 Å"}, "shortest_distances_of_other_pairs_Å": {"Mn–In": 3.94}, "lowest_mixture_of_other_formulas": [{"formula": "MnInCl3", "space_group": "Pnma", "share_of_atoms": 0.625, "formation_energy_eV_per_atom": -1.373, "structure_is_by_analogy": true}, {"formula": "MgCl2", "space_group": "R-3m", "share_of_atoms": 0.375, "formation_energy_eV_per_atom": -2.155, "structure_is_from": "the Materials Project"}], "energy_above_that_mixture_meV_per_atom": 63}, "notes_on_the_results": {"notes": ["The lowest orders that were compared lie within 1 meV per magnetic atom of each other, so in this method the crystal would order only below about 10 K, if at all, unless other pairs of spins couple more strongly.", "Through its 6 Cl, Mg shares edges with 4 In, and corners with 2 Mg (Mg–Cl–Mg 140°) and 4 Mn. Through its 4 Cl, Mn shares an edge with 1 In, and corners with 4 Mg and 4 In. Through its 7 Cl, In shares edges with 4 Mg, 1 Mn and 2 In, and corners with 4 Mn.", "Occupations of the d shells' natural orbitals, out of 1 for each spin, with U = 1.7 eV on Mn: Mn, majority 1.00 × 3, 0.99 × 2 and minority 0.08, 0.07, 0.06, 0.04, 0.03."]}, "run_times": {"relaxation_and_ground_state": ["The learned potential PET-OMat, first guess at the structure, which DFT may not use (16 atoms): 8 s on 4 vCPUs (Intel Xeon).", "r²SCAN+U+rVV10 single point, 11 runs (spin-polarised): from 6 s (16 atoms, 24 k-points) to 22 s (32 atoms, 12 k-points, light settings) on 16 vCPUs (Intel Xeon), summing to 1.9 min.", "r²SCAN+U+rVV10 single point, 4 runs (16 atoms, 24 k-points, spin-polarised, light settings): 13 to 51 s each on 4 vCPUs (Intel Xeon), summing to 1.7 min.", "r²SCAN+U+rVV10 relaxation, 4 runs (spin-polarised): from 14 s (16 atoms, 96 k-points, 2 steps) to 23 s (32 atoms, 48 k-points, 2 steps) on 16 vCPUs, summing to 73 s.", "r²SCAN+U+rVV10 single point with band energies, 3 runs (32 atoms, 48 k-points, spin-polarised): from 39 s (bands at 15 k-points) to 94 s (bands at 63 k-points) on 16 vCPUs (Intel Xeon), summing to 3.0 min.", "Together these used 1.8 vCPU-hours."]}}